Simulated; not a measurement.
{"formula": "MgWO4", "space_group": "P2/c", "property": "band gap under pressure", "method": {"name": "r²SCAN, from cells of slightly less and more volume with the shape and atoms relaxed, at 0 K", "program": "dft", "known_error": "In our tests of r²SCAN on nine mostly stiff crystals without moments, the gap's dE/d ln V was on average 1.0 eV from the measured one and its dE/dP 7 meV per GPa, though a soft crystal's error per GPa can be many times that."}, "notes": ["The slopes leave out spin–orbit coupling, which can change them.", "The remaining notes are on the crystal's structure and ground state.", "A crystal with this formula and space group has been made, but this one began from another, predicted structure, and needn't have the same arrangement of atoms.", "In a wide-gap oxide of Ti, V, Nb, Ta, Mo or W, the gap in r²SCAN is typically 0 to 15% below the measured edge of absorption, by our tests."], "caution": "Some of these results are doubtful; see the notes after them.", "values": {"gap_slope_with_pressure_meV_per_GPa": null, "gap_slope_with_log_volume_eV": null, "least_direct_gap_slope_with_log_volume_eV": -0.97, "hydrostatic_bulk_modulus_GPa": 125}, "measured": ["Measured: bulk modulus 160 GPa (wolframite, powder, high-pressure x-ray diffraction).", "Measured: bulk modulus 144 GPa (single crystal, high-pressure single-crystal diffraction of Macavei and Schulz)."], "structure": {"cell": {"a": 5.428, "b": 5.452, "c": 5.526, "beta": 116.69}, "sites": [["Mg", "2e", 0, 0.1315, 0.25], ["W", "2f", 0.5, 0.6497, 0.25], ["O", "4g", 0.222, 0.1359, 0.6739], ["O", "4g", 0.3104, 0.3854, 0.349]], "relaxed_in": "r²SCAN", "starting_structure": "a calculated one from the Alexandria database"}, "ground_state": {"method": "r²SCAN", "program": "dft", "energy_above_hull_meV_per_atom": 51, "band_gap_eV": 3.38, "band_gap_with_spin_orbit_eV": 3.36, "magnetic_order": "none"}, "notes_on_the_results": {"notes": ["With 2% less and more volume (steps of 0.02 in ln V), and the shape and atoms relaxed, the pressure changes by +2.55 and −2.44 GPa, which is a bulk modulus of 125 GPa. Each 1% of volume changes a by 0.16%, b by 0.15% and c by 0.70%, and the angles too.", "The r²SCAN gap changes by −3 meV when squeezed and by +12 meV when stretched. Those make no single slope. The squeezed side alone gives a dE/d ln V of 0.16 eV and the stretched side 0.60, and neither counts as a result.", "The least direct gap changes by +22 meV when squeezed and by −16 meV when stretched, so its dE/d ln V is −0.97 eV and its dE/dP is 7.8 meV per GPa.", "A slope of under 1 eV in the volume is within the method's error, so even its sign is unsure.", "The remaining notes are on the crystal's structure and ground state.", "The crystal lies 51 meV per atom above another structure of this formula, a measured one (COD 9013903) in space group P2/c too but 10% smaller in volume."]}, "run_times": {"this_property": ["r²SCAN relaxation in a fixed cell, 9 runs (12 atoms, 256 k-points): from 8 s (2 steps) to 18 s (5 steps) on 16 vCPUs (AMD EPYC), summing to 1.9 min.", "r²SCAN single point with band energies, 3 runs (12 atoms, 72 k-points): from 9 s (bands at 48 k-points) to 17 s (bands at 76 k-points) on 4 vCPUs (AMD EPYC), summing to 40 s.", "Together these used 34 vCPU-minutes."]}}